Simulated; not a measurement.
{"formula": "C12H12N2O2S2", "space_group": "P-1", "property": "Bader charges", "method": {"name": "r²SCAN+rVV10, with Bader's analysis of the density", "program": "our DFT code", "known_error": "In our tests on over 100 crystals, our DFT code's and VASP's mean charges of an element differed by 0.01 e in the median, and by about 0.3 e at most, in perchlorates, where our DFT code's match a calculation with all the electrons."}, "notes": ["Sites are numbered by element in the order of the structure's list, and are given only where an element's atoms differ by 0.05 e or more.", "A Bader charge is not an oxidation state: in a salt it's usually smaller, and in an alloy it also counts how the atoms share the space.", "Our own script averages the atoms' charges, and gives any maximum of the density on a bond between two like atoms of a non-metal or metalloid to those atoms.", "The remaining notes are on the crystal's structure and ground state.", "In a crystal of molecules, the gap in r²SCAN+rVV10 was typically 35 to 45% narrower than by G₀W₀ in our tests."], "structure": {"cell": {"a": 6.495, "b": 7.557, "c": 12.258, "alpha": 98.07, "beta": 97.32, "gamma": 97.29}, "sites": [["C", "2i", 0.0289, 0.0123, 0.1814], ["C", "2i", 0.0838, 0.2063, 0.466], ["C", "2i", 0.0989, 0.0843, 0.2933], ["C", "2i", 0.1719, 0.948, 0.1167], ["C", "2i", 0.1737, 0.3398, 0.6916], ["C", "2i", 0.2017, 0.4507, 0.1002], ["C", "2i", 0.3124, 0.0923, 0.337], ["C", "2i", 0.3152, 0.5192, 0.6965], ["C", "2i", 0.3094, 0.5037, 0.2214], ["C", "2i", 0.3833, 0.957, 0.161], ["C", "2i", 0.4741, 0.6399, 0.8888], ["C", "2i", 0.4567, 0.0307, 0.2716], ["H", "2i", 0.0499, 0.3666, 0.0924], ["H", "2i", 0.1342, 0.9912, 0.853], ["H", "2i", 0.0961, 0.3425, 0.7657], ["H", "2i", 0.1218, 0.8909, 0.03], ["H", "2i", 0.1881, 0.5686, 0.0593], ["H", "2i", 0.2246, 0.6309, 0.7076], ["H", "2i", 0.2331, 0.4272, 0.2787], ["H", "2i", 0.2616, 0.2255, 0.6893], ["H", "2i", 0.3173, 0.6483, 0.2509], ["H", "2i", 0.3819, 0.5242, 0.6193], ["H", "2i", 0.3785, 0.9556, 0.6943], ["H", "2i", 0.4897, 0.9067, 0.1069], ["O", "2i", 0.3251, 0.7067, 0.9177], ["O", "2i", 0.3409, 0.3466, 0.0436], ["N", "2i", 0.0249, 0.8503, 0.6319], ["N", "2i", 0.4845, 0.5446, 0.788], ["S", "2i", 0.0377, 0.7076, 0.4245], ["S", "2i", 0.3525, 0.1858, 0.4771]], "relaxed_in": "r²SCAN+rVV10", "starting_structure": "a measured one from the Crystallography Open Database"}, "values": {"mean_charges_e": {"C": 0.31, "H": 0.07, "O": -1.2, "N": -1.29, "S": 0.2}, "charges_of_unlike_sites_e": {"C1": -0.03, "C2": 0.39, "C3": 0.46, "C4": -0.03, "C5": -0.1, "C6": 0.42, "C7": -0.23, "C8": 0.4, "C9": 0.37, "C10": -0.03, "C11": 2.15, "C12": -0.02, "H1": 0.08, "H2": 0.08, "H3": 0.07, "H4": 0.08, "H5": 0.08, "H6": 0.1, "H7": 0.03, "H8": 0.07, "H9": 0.04, "H10": 0.04, "H11": 0.1, "H12": 0.08, "O1": -1.27, "O2": -1.12}, "mean_basin_volumes_Å3": {"C": 8.9, "H": 6.2, "O": 16.5, "N": 13.1, "S": 25.4}}, "ground_state": {"method": "r²SCAN+rVV10", "program": "our DFT code", "energy_above_hull_meV_per_atom": 200, "magnetic_order": "none"}, "notes_on_the_results": {"notes": ["The remaining notes are on the crystal's structure and ground state.", "Its volume ends 7% smaller than in the measured structure from which it began. The calculation leaves out thermal and zero-point expansion."]}, "run_times": {"this_property": ["Our DFT code, r²SCAN+rVV10 single point with Bader charges (60 atoms, 80 k-points): 54 s on 16 vCPUs (Intel Xeon)."]}}